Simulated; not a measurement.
{"formula": "MnSb4SeS6", "space_group": "C2/m", "property": "orbital make-up of the electronic states", "method": {"name": "r²SCAN+rVV10, with Löwdin's projections of the states", "program": "our DFT code", "known_error": "In our tests on 61 crystals, our DFT code and VASP agreed within 0.05 eV on a centre and 1 point on a share nine times in ten, but another choice of orbitals often changes a share by 10 to 60% of itself, and typically moves a centre by 0.1 eV, or by 0.3 for an early metal's d and 0.7 for a metal's p."}, "notes": ["Our DFT code projects the states on free atoms' orbitals, made orthogonal by Löwdin's method, and our own script averages over energy, so counts and shares are approximate.", "A shell's centre is the mean energy of the middle 80% of its filled states, over all its element's atoms, and its marks are the means around their 10% and 90% points. Its count includes its share of the bonds, so a formally empty shell has one too.", "The shares of the highest filled and the lowest empty state are means over any states that are degenerate with them. Those within 0.3 eV can differ, since a flatter band nearby can outweigh that state.", "The rest of the states lies in shells that aren't named, such as most elements' outer s, or in no orbital, as between the atoms. Most metals' empty p shells aren't projected on, so their neighbours' counts and shares take in part of that weight.", "These states are calculated without spin–orbit coupling, which would split Sb 5p and Se 4p.", "The remaining notes are on the crystal's structure and ground state.", "A non-collinear magnetic order, of which none was calculated, may be lower.", "Without a U, the gap in r²SCAN+rVV10 of a compound with moments on an open d shell can be several times too narrow.", "With spin–orbit coupling a gap in r²SCAN+rVV10 is usually too narrow, so it needn't be nearer the real one than the gap without.", "r²SCAN+rVV10 can choose the wrong magnetic order, or give one to a crystal that really has none."], "structure": {"cell": {"a": 12.874, "b": 3.909, "c": 11.935, "beta": 105.19}, "sites": [["Mn", "2a", 0, 0, 0], ["Sb", "4i", 0.1269, 0, 0.4301], ["Sb", "4i", 0.3271, 0, 0.1532], ["Se", "2d", 0, 0.5, 0.5], ["S", "4i", 0.0327, 0, 0.8068], ["S", "4i", 0.2529, 0, 0.6331], ["S", "4i", 0.3502, 0, 0.9528]], "relaxed_in": "r²SCAN+rVV10", "starting_structure": "a calculated one, made by putting other elements into a structure from the Materials Project or the Crystallography Open Database and relaxing it with the learned potential PET-OMat"}, "values": {"filled_shells": {"Mn 3d": {"electrons_per_atom": 5.3, "centre_eV": -3.12, "lower_mark_eV": -4.6, "upper_mark_eV": -1.2}, "Sb 5s": {"electrons_per_atom": 1.9, "centre_eV": -8.58, "lower_mark_eV": -13.7, "upper_mark_eV": -1.4}, "Sb 5p": {"electrons_per_atom": 2.3, "centre_eV": null, "lower_mark_eV": null, "upper_mark_eV": -2.0}, "Se 4p": {"electrons_per_atom": 4.6, "centre_eV": -2.55, "lower_mark_eV": -6.5, "upper_mark_eV": -0.7}, "S 3p": {"electrons_per_atom": 4.7, "centre_eV": -3.33, "lower_mark_eV": -6.3, "upper_mark_eV": -1.2}}, "shares_within_0.3_eV_of_the_valence_band_top_percent": {"S 3p": 50, "Sb 5s": 17, "Se 4p": 17, "Sb 5p": 6, "Mn 3d": 6, "the rest": 4}, "shares_within_0.3_eV_of_the_conduction_band_bottom_percent": {"Sb 5p": 71, "S 3p": 7, "Se 4p": 1, "Sb 5s": 1, "Mn 3d": 1, "the rest": 19}, "shares_of_the_highest_filled_state_percent": {"S 3p": 36, "Se 4p": 30, "Sb 5s": 22, "Sb 5p": 8, "the rest": 4}, "shares_of_the_lowest_empty_state_percent": {"Sb 5p": 74, "S 3p": 1, "Mn 3d": 1, "Sb 5s": 1, "the rest": 24}}, "ground_state": {"method": "r²SCAN+rVV10", "program": "our DFT code", "energy_above_hull_meV_per_atom": 27, "magnetic_order": "antiferromagnetic"}, "notes_on_the_results": {"notes": ["Part of Sb 5p lies far down, among the s bands, which pull its lower mark down to −12.9 eV, and can pull its centre too, which comes out at −5.01 eV, so neither is given as a value.", "Energies are from the valence-band top, and states are counted down to −12 eV, or −17 for Sb 5s, Sb 5p, Se 4p and S 3p. A shell may have gaps between its marks, so its centre is a mean and needn't be a level. Weight in a distant band can pull a mark far out, and the centre too."]}, "run_times": {"this_property": ["Our DFT code, r²SCAN+rVV10 single point with density of states (24 atoms, 192 k-points, 1,125-point k-mesh for the density of states, spin-polarised): 4.8 min on 16 vCPUs (AMD EPYC)."]}}